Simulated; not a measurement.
{"formula": "Cu3Ni2RhO6", "space_group": "C2/m", "property": "magnetic ground state among collinear orders", "method": {"name": "r²SCAN+U (U = 3 eV on Cu and 2.4 eV on Ni)", "program": "dft", "known_error": "On oxides and halides with a U in our tests, it told rightly whether a magnet has a net moment or is an antiferromagnet in 158 of 184, missed measured ordered moments by 0.3 μB on average, and gave an order to 10 of 11 that really have none. Its competing phases and elements may have used any of our builds. Put on one zero, their energies agreed within 0.13 meV per atom in nine of ten, but about one magnetic run in fifty ended in another state."}, "notes": ["The moments are spins alone, and a site's is that within a sphere whose radius is about 0.4 of its atom's shortest bond. That holds only a third to three quarters of a 4d or 5d ion's spin.", "A label such as Cu1 counts that element's sites, in the structure's order.", "The polarisation is averaged over about 0.1 eV."], "caution": "Some of these results are doubtful; see the notes after them.", "structure": {"cell": {"a": 5.184, "b": 9, "c": 5.959, "beta": 106.99}, "sites": [["Cu", "2a", 0, 0, 0], ["Cu", "4g", 0, 0.3422, 0], ["Ni", "4h", 0, 0.1667, 0.5], ["Rh", "2d", 0, 0.5, 0.5], ["O", "4i", 0.1099, 0, 0.3196], ["O", "8j", 0.1043, 0.3358, 0.32]], "relaxed_in": "r²SCAN+U (U = 3 eV on Cu and 2.4 eV on Ni)", "starting_structure": "a guess, made by putting other elements into another crystal's structure, and relaxing or resizing it with learned potentials"}, "values": {"magnetic_order": "ferrimagnetic", "kind_of_order_is_decided_in_this_method": true, "net_moment_μB_per_formula_unit": 2.0, "magnetisation_T": 0.18, "site_moments_μB": {"Cu1": -0.15, "Cu2": -0.14, "Ni": 1.54, "Rh": -0.48}, "spin_polarisation_at_fermi_level_percent": 100, "whole_band_gap_of_the_insulating_spin_eV": 2.32, "list_of_orders": [{"order": "parallel spins on Ni with Rh opposed", "energy_meV_per_magnetic_atom": 0}, {"order": "spins opposed in none of the Ni–Ni pairs at 3.00 Å, all at 5.96 Å and all at 6.66 Å", "energy_meV_per_magnetic_atom": 42}, {"order": "spins opposed in 2/3 of the Ni–Ni pairs at 3.00 Å, half at 5.96 Å and none at 6.66 Å (0.3 μB on Rh)", "energy_meV_per_magnetic_atom": 68}, {"order": "spins opposed in 2/3 of the Ni–Ni pairs at 3.00 Å, half at 5.96 Å and all at 6.66 Å (0.2 μB on Rh)", "energy_meV_per_magnetic_atom": 74}, {"order": "spins opposed in all of the Ni–Ni pairs at 3.00 Å, half at 5.96 Å and half at 6.66 Å", "energy_meV_per_magnetic_atom": 95}]}, "ground_state": {"method": "r²SCAN+U", "program": "dft", "energy_above_hull_meV_per_atom": 49}, "notes_on_the_results": {"notes": ["By their coarse meshes of k-points, the list's energies can be several meV off.", "This is the lowest state found from 16 collinear starts. The list's distances and energies, per Ni, are from rougher runs with fewer k-points, on the structure relaxed from parallel spins. With the two compared states relaxed and with the full k-points, the best other state whose large spins aren't parallel lies 41 meV per Ni higher. The list leaves out the state without moments, which lies at +1223.", "The electrons with a U may settle in several states, and this is the lowest that a search found in this cell.", "It is a half-metal, with its gap in the minority spin.", "The crystal comes out as a metal with its U, which suits insulators: a U favours moments, and an order of charges or orbitals that would open a gap can be missed.", "The ground state leaves out spin–orbit coupling, which is strong on Rh, and can change or remove the moments, and with them the order and any gap."]}}